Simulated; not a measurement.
{"step": "H2* + F* → HF* + H*", "covered_by": "F*, 12 in the cell, or 11.9 a nm²", "face": "Rh(111)", "about": "Part of a network of reactions for the thermal atomic layer deposition of Rh on itself. The slab was cut from the crystal at rev-vdW-DF2's lattice (a = 3.811 Å), and is 6.6 Å thick, with its lowest 50% of atoms held. In rev-vdW-DF2's tests of this slab with Cl, CO and an adatom, a finer k-mesh than the energies' moved an energy of adsorption by up to 0.01 eV (0.6%), a wider cell (where the site was the same) by 0.04 eV (2.1%), and more held layers by 0.06 eV (3.0%), where the percentages are of those energies' mean size. The clean slab has no moment in rev-vdW-DF2, but r²SCAN+rVV10 has a magnetic state that is 3 meV an atom lower, which isn't used.", "method": "Plane-wave PAW DFT in our DFT code. rev-vdW-DF2 made the structures and vibrations, from starts that learned potentials proposed, and r²SCAN+rVV10, optB88-vdW and RPBE are single points on those structures. optB88-vdW is close kin to rev-vdW-DF2, so their agreement shows little. RPBE has no dispersion, so it binds large fragments too weakly, to the slab and to each other. A star marks what is adsorbed. Energies are electronic, with no zero-point energy unless they say so. PET-MAD ran with D3 dispersion. The slab is Rh64, with its lowest 32 atoms held, in a cell of 1.01 nm² by 22.5 Å, with a dipole correction. Its k-mesh is 2×2 shifted for structures and 3×3 shifted for energies, which are extrapolated from a Gaussian smearing of 0.2 eV. Each energy had a search for lower electronic states. rev-vdW-DF2's also tested for a magnet, and the other methods have spin only where it found one. In a bond or a structure the slab's atoms are marked (s) and the layer's (l), and z is from the slab's highest atom under the layer alone. Atoms count as bonded within 1.22 times the sum of their covalent radii plus 0.1 Å, and hollows of different stacking aren't told apart. Wavenumbers are with the slab held still, so by the reduced mass the stretch of a bond to one of its atoms is too low, by up to about half where that atom is much the lighter. The layer is held still too, so the stretch of a heavy atom's bond to one of its light atoms can be several times too low. The layer's copies are spectators, and whatever the equation names is added to them. Every structure has that same count, which stay whole on the slab but are arranged anew, and its energy is taken against the layer alone, as its own search arranged it, which needn't be the lowest way. What is added can squeeze the spectators into the rest of a small cell, which can cost more than on a wide face at this coverage. Only a metal atom that is added, bare or in a complex, may bond to spectators, and not if one of its ligands is their like. Any other bond to one counts as another species, and so as another step. Whether such a layer would form, or last at a process's temperature, isn't tested here. Each reactant and product is at its lowest found, in a cell of its own with the whole layer. But H2* was sought by landing the free molecule, so a lower form may lie behind a barrier. A path may pass through such a form, and the values still count from the given one.", "the_layer_alone_in_rev-vdW-DF2": {"copies_by_their_bonds": {"F to 2 Rh": 6, "F to 1 Rh": 4, "F to 3 Rh": 2}}, "search": "The learned potential PET-MAD began 18 scans and 40 guesses with the bonds half made, tried tops in 64 further arrangements of the spectators, and refined the lowest. DFT tried 2 of its lowest paths, and a lower one may exist. Moves between sites, of the spectators too, are taken to be faster than the step.", "known_errors": ["Against 15 barriers of small molecules on Ru, Rh, Ir and NiAl, derived from measurements (three are those of functionals that match molecular beams, one of them RPBE), the mean absolute error was 0.41 eV (46% of the mean size) in rev-vdW-DF2, 0.50 (55%) in r²SCAN+rVV10, 0.35 (39%) in optB88-vdW and 0.16 (18%) in RPBE. On average rev-vdW-DF2 put the 7 from the gas 0.56 eV (77%) too low, the 5 splittings on the surface 0.29 eV (31%) too low and the 3 recombinations 0.28 eV (22%) too high. In rev-vdW-DF2, 29 differences between them of over 0.2 eV (0.87 on average) were 58% off, and 86% had the right sign. So rev-vdW-DF2 missed our pass mark (0.2 eV and 25%, with differences under 50% off and 85% right in sign). RPBE met it. Trends between faces are barely tested. No measured case had a halogen, a precursor or a large ligand, or was on Mo or a silicide.", "That check is of clean faces. Among spectators only two values were checked, water's binding among O on Ru and CO's barrier to burning among O on Rh (with 0.44 of a layer, against the measured 0.5), and the mean absolute error was 0.18 eV (20% of the mean size) in rev-vdW-DF2, 0.33 (37%) in r²SCAN+rVV10, 0.18 (21%) in optB88-vdW and 0.27 (30%) in RPBE. These are too few for a pass.", "A lower arrangement may exist. A fragment that is no step's reactant has seldom had such a start.", "Of 161 random states and tops on covered faces, a search twice as long from another seed found one lower by over 0.1 eV for 29 (18%), by 1.12 eV at most, and only a higher one for 25. It found one for 1 of the 2 that had none.", "In 14 random cases with no spin in the narrower cells, VASP's r²SCAN+rVV10 gave the saddles' heights over their two ends within 0.008 eV of this program's on average (1.0% of their mean size), and 0.04 eV at worst."], "outcome": "The top is a saddle that was converged on DFT's forces, with a negative curvature along its mode. DFT relaxations from its two sides gave the structures before and after it. Those could stop at 0.05 eV/Å, so either may be a shelf and no true minimum.", "top_above_the_reactants_eV": {"covered": {"rev-vdW-DF2": 0.24, "r²SCAN+rVV10": 0.27, "optB88-vdW": 0.23, "RPBE": 0.13, "range": "0.14 eV, 64% of their mean size (0.04 eV without RPBE)"}, "clean": {"rev-vdW-DF2": 0.19, "r²SCAN+rVV10": 0.32, "optB88-vdW": 0.19, "RPBE": 0.12}}, "top_above_the_products_eV": {"covered": {"rev-vdW-DF2": 1.92, "r²SCAN+rVV10": 1.9, "optB88-vdW": 1.86, "RPBE": 2.03, "range": "0.17 eV, 9% of their mean size (0.06 eV without RPBE)"}, "clean": {"rev-vdW-DF2": 0.55, "r²SCAN+rVV10": 0.47, "optB88-vdW": 0.52, "RPBE": 0.77}}, "reaction_energy_eV": {"covered": {"rev-vdW-DF2": -1.68, "r²SCAN+rVV10": -1.63, "optB88-vdW": -1.64, "RPBE": -1.91, "range": "0.28 eV, 16% of their mean size (0.05 eV without RPBE)", "signs": "agree"}, "clean": {"rev-vdW-DF2": -0.36, "r²SCAN+rVV10": -0.15, "optB88-vdW": -0.33, "RPBE": -0.66}}, "rise_of_the_top_from_the_clean_face_eV": {"rev-vdW-DF2": 1.58, "r²SCAN+rVV10": 1.55, "optB88-vdW": 1.59, "RPBE": 2.04, "range": "0.49 eV, 29% of their mean size (0.04 eV without RPBE)", "signs": "agree"}, "rates": {"about": "By transition-state theory, at kT/h over the highest in free energy of the top and the two sides, with no tunnelling, diffusion or count of equivalent paths. Where two fragments meet, a constant is per site, and is to be multiplied by both coverages. The adsorbate's atoms vibrate harmonically on a rigid slab, with imaginary modes and those under 50 cm⁻¹ raised to that, which understates the entropy of what is loosely bound. They leave out the layer's own vibrations and the entropy of its arrangements.", "°C": [200, 300, 400], "forward": {"rev-vdW-DF2_zero_point_change_to_the_top_eV": -0.04, "rev-vdW-DF2_prefactor_over_the_top_at_300_°C_per_s": "2.0e+12", "log10_rate_constant_per_s": {"rev-vdW-DF2": [10.2, 10.6, 10.8], "r²SCAN+rVV10": [9.9, 10.3, 10.6], "optB88-vdW": [10.3, 10.7, 10.9], "RPBE": [11.4, 11.6, 11.7], "range": [1.5, 1.3, 1.1], "range_without_RPBE": [0.4, 0.4, 0.3]}}, "backward": {"rev-vdW-DF2_zero_point_change_to_the_top_eV": -0.08, "rev-vdW-DF2_prefactor_over_the_top_at_300_°C_per_s": "1.4e+13", "log10_rate_constant_per_s": {"rev-vdW-DF2": [-6.5, -3.0, -0.6], "r²SCAN+rVV10": [-6.4, -2.9, -0.5], "optB88-vdW": [-6.0, -2.6, -0.2], "RPBE": [-7.8, -4.1, -1.5], "range": [1.8, 1.5, 1.3], "range_without_RPBE": [0.5, 0.4, 0.4]}}}, "in_rev-vdW-DF2": {"apart": {"H2*": "H to 1 Rh (×2)", "F*": "F to 1 Rh", "HF*": "F to 1 Rh", "H*": "H to 3 Rh"}, "along_the_path": {"before": {"eV_against_the_top_on_the_structures_mesh": -0.15, "parting_H1–H2_Å": 0.83, "forming_H2–F3_Å": 2.21, "bonded": "H to 1 Rh (×2); F to 1 Rh"}, "top": {"eV_against_the_top_on_the_structures_mesh": 0.0, "parting_H1–H2_Å": 0.93, "forming_H2–F3_Å": 1.41, "bonded": "H to 1 Rh (×2); F to 1 Rh"}, "after": {"eV_against_the_top_on_the_structures_mesh": -1.52, "parting_H1–H2_Å": 2.47, "forming_H2–F3_Å": 1.06, "bonded": "H to 3 Rh; F to 1 Rh"}}, "at_the_top": {"bonds_to_the_slab_Å": {"H1–Rh(s)": [1.71], "H2–Rh(s)": [1.97], "F3–Rh(s)": [2.0]}, "own_bonds_Å": {"H1–H2": 0.93}, "bader_charge_e": -0.27, "bader_charges_e": {"H1": -0.09, "H2": 0.35, "F3": -0.53}, "work_function_eV": {"the_layer_alone": 8.14, "with_it": 8.05}, "wavenumbers_cm-1": "719i 170 214 447 487 785 870 1490 2016", "to_the_nearest_spectators_Å": ["H1–F(l) 2.32", "F3–F(l) 2.69", "F3–F(l) 2.79"], "structure_Å": "H1 0.00 0.00 1.68; H2 -0.46 0.81 1.70; F3 -1.19 1.99 1.92; Rh(s) 0.08 0.02 -0.02; Rh(s) -1.22 2.30 -0.05; F(l) 2.04 -1.10 1.63; F(l) 1.47 2.41 1.84; F(l) -2.54 -0.44 1.81"}}, "notes": ["HF* is bound differently on the clean face (no bond to the slab), so the two faces' values are of unlike states."], "doubts": ["Some of these results are doubtful; see the notes after them."], "notes_on_the_results": {"doubts": ["On PET-MAD 30 of 40 starts of H2* on the clean face broke up, so it may split as it lands. Its state is only the lowest that stayed whole.", "In rev-vdW-DF2 3 of 5 starts of HF* didn't stay as they were. The lowest of those bonded to a spectator, or changed or pushed off one, 0.06 eV below the given state, which may be short-lived."]}, "run_times": ["a search for a fragment's layers with the learned potential PET-MAD (88 atoms): 1,709 s on 16 vCPUs (AMD EPYC).", "anneals by molecular dynamics, and relaxations with a learned potential, and not DFT (76 atoms): 104 s on one shared H100.", "relaxations with a learned potential, and not DFT (76 atoms): 2 s on one shared H100.", "rev-vdW-DF2 relaxation of a slab in our DFT code, 4 runs (76 atoms): 58 to 104 s each on 16 vCPUs (AMD EPYC).", "rev-vdW-DF2 single point on a slab in our DFT code, with a search for lower electronic states, 3 runs (76 to 79 atoms): 21 to 397 s each on 16 vCPUs (AMD EPYC, Intel Xeon).", "a search for a fragment's poses with the learned potential PET-MAD (66 atoms): 152 s on 16 vCPUs (AMD EPYC).", "a search for a step's saddles with the learned potential PET-MAD, 2 runs (67 to 79 atoms): 1,382 to 1,634 s each on 16 vCPUs (AMD EPYC, Intel Xeon).", "a search for a fragment's poses among spectators with the learned potential PET-MAD (78 atoms): 352 s on 16 vCPUs (AMD EPYC).", "rev-vdW-DF2 search for a saddle and its ends in our DFT code, with the learned potential PET-MAD choosing the steps (79 atoms): 1,186 s on 16 vCPUs (AMD EPYC).", "r²SCAN+rVV10 single point on a slab in our DFT code, with a search for lower electronic states, 2 runs (76 to 79 atoms): 120 to 422 s each on 16 vCPUs (AMD EPYC, Intel Xeon).", "optB88-vdW single point on a slab in our DFT code, with a search for lower electronic states, 2 runs (76 to 79 atoms): 36 to 58 s each on 16 vCPUs (AMD EPYC).", "RPBE single point on a slab in our DFT code, with a search for lower electronic states, 2 runs (76 to 79 atoms): 35 s each on 16 vCPUs (AMD EPYC).", "rev-vdW-DF2 force constants of an adsorbate by finite differences in our DFT code (79 atoms): 239 s on 16 vCPUs (AMD EPYC)."]}